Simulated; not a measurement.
{"series": "Responses to fields and strains: GaN with n Lu on cation sites, in a cell of 48 formula units, as a film at -2% strain", "what_changes": "the number n", "about": "These values are gathered from the members' own records, and the series may have further members that aren't given here. A pair of members is compared in the methods that have both. The methods disagree on it if two put it in opposite orders, each by more than any stated margin, and it's otherwise too close to tell if one is within that margin. Signs are counted likewise. A percentage is null where the mean size is within the margin. Agreement between methods doesn't show that they're right.", "quantities": [{"quantity": "the wurtzite phase's static permittivity along c", "methods_and_checks": ["DFT, for one domain at 0 K, from structures that the learned potential PET-MAD proposed. Each functional has its own relaxations. Against measurements, the static permittivity of stress-free cells in r²SCAN+rVV10 had errors of +0 to +1% (2 values) in GaN."], "members": [{"member": "n = 0 (Ga48N48)", "r²SCAN+rVV10": 10.3, "r²SCAN": 10.4, "PBEsol": 10.91, "LDA": 10.45}, {"member": "n = 4 (Ga44Lu4N48)", "r²SCAN+rVV10": 10.7, "r²SCAN": 10.8, "PBEsol": 11.32, "LDA": 10.86}, {"member": "n = 8 (Ga40Lu8N48)", "r²SCAN+rVV10": 11.11, "r²SCAN": 11.21, "PBEsol": 11.73, "LDA": 11.3}, {"member": "n = 16 (Ga32Lu16N48)", "r²SCAN+rVV10": 11.9, "r²SCAN": 11.98, "PBEsol": 12.53, "LDA": 12.15}], "agreement": {"margin": 0.05, "all methods": {"on_each_member's_sign": {"agree": 4, "disagree": 0}, "on_each_pair's_order": {"agree": 6, "disagree": 0}}, "r²SCAN against r²SCAN+rVV10": {"on_each_member's_sign": {"agree": 4, "disagree": 0}, "on_each_pair's_order": {"agree": 6, "disagree": 0}, "mean_difference": 0.095, "mean_absolute_difference_as_percent_of_the_mean_size": 0.9, "mean_absolute_difference_in_changes_between_members_as_percent_of_their_mean_size": 1.2}, "PBEsol against r²SCAN+rVV10": {"on_each_member's_sign": {"agree": 4, "disagree": 0}, "on_each_pair's_order": {"agree": 6, "disagree": 0}, "mean_difference": 0.62, "mean_absolute_difference_as_percent_of_the_mean_size": 5.6, "mean_absolute_difference_in_changes_between_members_as_percent_of_their_mean_size": 1.2}, "LDA against r²SCAN+rVV10": {"on_each_member's_sign": {"agree": 4, "disagree": 0}, "on_each_pair's_order": {"agree": 6, "disagree": 0}, "mean_difference": 0.188, "mean_absolute_difference_as_percent_of_the_mean_size": 1.7, "mean_absolute_difference_in_changes_between_members_as_percent_of_their_mean_size": 6.3}}}, {"quantity": "the wurtzite phase's e33, in C/m²", "methods_and_checks": ["DFT, for one domain at 0 K, from structures that the learned potential PET-MAD proposed. Each functional has its own relaxations. This quantity wasn't checked against measurements in GaN."], "members": [{"member": "n = 0 (Ga48N48)", "r²SCAN+rVV10": 0.59, "r²SCAN": 0.52, "PBEsol": 0.55, "LDA": 0.62}, {"member": "n = 4 (Ga44Lu4N48)", "r²SCAN+rVV10": 0.67, "r²SCAN": 0.61, "PBEsol": 0.62, "LDA": 0.68}, {"member": "n = 8 (Ga40Lu8N48)", "r²SCAN+rVV10": 0.81, "r²SCAN": 0.74, "PBEsol": 0.75, "LDA": 0.81}, {"member": "n = 16 (Ga32Lu16N48)", "r²SCAN+rVV10": 1.16, "r²SCAN": 1.08, "PBEsol": 1.1, "LDA": 1.16}], "agreement": {"margin": 0.015, "all methods": {"on_each_member's_sign": {"agree": 4, "disagree": 0}, "on_each_pair's_order": {"agree": 6, "disagree": 0}}, "r²SCAN against r²SCAN+rVV10": {"on_each_member's_sign": {"agree": 4, "disagree": 0}, "on_each_pair's_order": {"agree": 6, "disagree": 0}, "mean_difference": -0.07, "mean_absolute_difference_as_percent_of_the_mean_size": 8.7, "mean_absolute_difference_in_changes_between_members_as_percent_of_their_mean_size": 3.2}, "PBEsol against r²SCAN+rVV10": {"on_each_member's_sign": {"agree": 4, "disagree": 0}, "on_each_pair's_order": {"agree": 6, "disagree": 0}, "mean_difference": -0.0525, "mean_absolute_difference_as_percent_of_the_mean_size": 6.5, "mean_absolute_difference_in_changes_between_members_as_percent_of_their_mean_size": 3.8}, "LDA against r²SCAN+rVV10": {"on_each_member's_sign": {"agree": 4, "disagree": 0}, "on_each_pair's_order": {"agree": 6, "disagree": 0}, "mean_difference": 0.01, "mean_absolute_difference_as_percent_of_the_mean_size": 1.2, "mean_absolute_difference_in_changes_between_members_as_percent_of_their_mean_size": 5.4}}}, {"quantity": "the wurtzite phase's d33 with its plane clamped, in pm/V", "methods_and_checks": ["DFT, for one domain at 0 K, from structures that the learned potential PET-MAD proposed. Each functional has its own relaxations. This quantity wasn't checked against measurements in GaN."], "members": [{"member": "n = 0 (Ga48N48)", "r²SCAN+rVV10": 1.31, "r²SCAN": 1.17, "PBEsol": 1.29, "LDA": 1.35}, {"member": "n = 4 (Ga44Lu4N48)", "r²SCAN+rVV10": 1.75, "r²SCAN": 1.6, "PBEsol": 1.69, "LDA": 1.74}, {"member": "n = 8 (Ga40Lu8N48)", "r²SCAN+rVV10": 2.4, "r²SCAN": 2.22, "PBEsol": 2.35, "LDA": 2.39}, {"member": "n = 16 (Ga32Lu16N48)", "r²SCAN+rVV10": 4.38, "r²SCAN": 4.1, "PBEsol": 4.39, "LDA": 4.36}], "agreement": {"margin": 0.05, "all methods": {"on_each_member's_sign": {"agree": 4, "disagree": 0}, "on_each_pair's_order": {"agree": 6, "disagree": 0}}, "r²SCAN against r²SCAN+rVV10": {"on_each_member's_sign": {"agree": 4, "disagree": 0}, "on_each_pair's_order": {"agree": 6, "disagree": 0}, "mean_difference": -0.188, "mean_absolute_difference_as_percent_of_the_mean_size": 7.6, "mean_absolute_difference_in_changes_between_members_as_percent_of_their_mean_size": 4.6}, "PBEsol against r²SCAN+rVV10": {"on_each_member's_sign": {"agree": 4, "disagree": 0}, "on_each_pair's_order": {"agree": 6, "disagree": 0}, "mean_difference": -0.03, "mean_absolute_difference_as_percent_of_the_mean_size": 1.4, "mean_absolute_difference_in_changes_between_members_as_percent_of_their_mean_size": 2.4}, "LDA against r²SCAN+rVV10": {"on_each_member's_sign": {"agree": 4, "disagree": 0}, "on_each_pair's_order": {"agree": 6, "disagree": 0}, "mean_difference": 0.0, "mean_absolute_difference_as_percent_of_the_mean_size": 0.8, "mean_absolute_difference_in_changes_between_members_as_percent_of_their_mean_size": 1.8}}}, {"quantity": "the wurtzite phase's thickness coupling kt², in %", "methods_and_checks": ["DFT, for one domain at 0 K, from structures that the learned potential PET-MAD proposed. Each functional has its own relaxations. This quantity wasn't checked against measurements in GaN."], "members": [{"member": "n = 0 (Ga48N48)", "r²SCAN+rVV10": 0.8, "r²SCAN": 0.7, "PBEsol": 0.7, "LDA": 0.9}, {"member": "n = 4 (Ga44Lu4N48)", "r²SCAN+rVV10": 1.2, "r²SCAN": 1.0, "PBEsol": 1.0, "LDA": 1.2}, {"member": "n = 8 (Ga40Lu8N48)", "r²SCAN+rVV10": 1.9, "r²SCAN": 1.6, "PBEsol": 1.7, "LDA": 1.9}, {"member": "n = 16 (Ga32Lu16N48)", "r²SCAN+rVV10": 4.6, "r²SCAN": 4.0, "PBEsol": 4.2, "LDA": 4.5}], "agreement": {"margin": 0.15, "all methods": {"on_each_member's_sign": {"agree": 4, "disagree": 0}, "on_each_pair's_order": {"agree": 6, "disagree": 0}}, "r²SCAN against r²SCAN+rVV10": {"on_each_member's_sign": {"agree": 4, "disagree": 0}, "on_each_pair's_order": {"agree": 6, "disagree": 0}, "mean_difference": -0.3, "mean_absolute_difference_as_percent_of_the_mean_size": 14.1, "mean_absolute_difference_in_changes_between_members_as_percent_of_their_mean_size": 13.2}, "PBEsol against r²SCAN+rVV10": {"on_each_member's_sign": {"agree": 4, "disagree": 0}, "on_each_pair's_order": {"agree": 6, "disagree": 0}, "mean_difference": -0.225, "mean_absolute_difference_as_percent_of_the_mean_size": 10.6, "mean_absolute_difference_in_changes_between_members_as_percent_of_their_mean_size": 7.4}, "LDA against r²SCAN+rVV10": {"on_each_member's_sign": {"agree": 4, "disagree": 0}, "on_each_pair's_order": {"agree": 6, "disagree": 0}, "mean_difference": 0.0, "mean_absolute_difference_as_percent_of_the_mean_size": 2.4, "mean_absolute_difference_in_changes_between_members_as_percent_of_their_mean_size": 5.0}}}, {"quantity": "the wurtzite phase's C33, in GPa", "methods_and_checks": ["DFT, for one domain at 0 K, from structures that the learned potential PET-MAD proposed. Each functional has its own relaxations. Against measurements, the stiffness of stress-free cells in r²SCAN+rVV10 had errors of −2 to +5% (5 values) in GaN."], "members": [{"member": "n = 0 (Ga48N48)", "r²SCAN+rVV10": 449.0, "r²SCAN": 443.0, "PBEsol": 425.0, "LDA": 455.0}, {"member": "n = 4 (Ga44Lu4N48)", "r²SCAN+rVV10": 385.0, "r²SCAN": 381.0, "PBEsol": 365.0, "LDA": 390.0}, {"member": "n = 8 (Ga40Lu8N48)", "r²SCAN+rVV10": 337.0, "r²SCAN": 334.0, "PBEsol": 320.0, "LDA": 341.0}, {"member": "n = 16 (Ga32Lu16N48)", "r²SCAN+rVV10": 264.0, "r²SCAN": 262.0, "PBEsol": 251.0, "LDA": 267.0}], "agreement": {"margin": 1.5, "all methods": {"on_each_member's_sign": {"agree": 4, "disagree": 0}, "on_each_pair's_order": {"agree": 6, "disagree": 0}}, "r²SCAN against r²SCAN+rVV10": {"on_each_member's_sign": {"agree": 4, "disagree": 0}, "on_each_pair's_order": {"agree": 6, "disagree": 0}, "mean_difference": -3.75, "mean_absolute_difference_as_percent_of_the_mean_size": 1.0, "mean_absolute_difference_in_changes_between_members_as_percent_of_their_mean_size": 2.2}, "PBEsol against r²SCAN+rVV10": {"on_each_member's_sign": {"agree": 4, "disagree": 0}, "on_each_pair's_order": {"agree": 6, "disagree": 0}, "mean_difference": -18.5, "mean_absolute_difference_as_percent_of_the_mean_size": 5.2, "mean_absolute_difference_in_changes_between_members_as_percent_of_their_mean_size": 6.0}, "LDA against r²SCAN+rVV10": {"on_each_member's_sign": {"agree": 4, "disagree": 0}, "on_each_pair's_order": {"agree": 6, "disagree": 0}, "mean_difference": 4.5, "mean_absolute_difference_as_percent_of_the_mean_size": 1.3, "mean_absolute_difference_in_changes_between_members_as_percent_of_their_mean_size": 1.7}}}]}